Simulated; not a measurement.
{"title": "HF breaking the Si–Si dimer bond of (*Si)₂(*SiH)SiF, with H₂O as the proton's relay, on Si(100)-(2×1), with one H on each dimer atom (doped with As)", "sort": "cleavage of a dimer bond", "process": "chemical etching, by neutral molecules or atoms in a vacuum, with no ions, light or solvent", "equation": "(*Si)₂(*SiH)SiF + HF(g) + H₂O(g) → (*Si)₂SiF₂ + *SiH₂ + H₂O(g)", "notation": "A star marks an atom that is bound to the rest of the solid, a dot a dangling bond, and (g) one molecule or atom in the gas.", "surface": "Si(100)-(2×1), with one H on each dimer atom. As took the place of one Si atom below the surface, two bonds from the reacting atom. The cell is neutral. On the reacting Si atom, F took the place of H.", "molecules": ["HF, hydrogen fluoride", "H₂O, water"], "series": [{"series": "A molecule breaks one of a surface atom's bonds (the etchant: HF; the surface: Si(100)-(2×1), with one H on each dimer atom; the site: 1; the bond: to *SiH (a dimer bond); the atom's end groups: F; the atom's bonds to the solid: 3; the dopant: As)", "what_changes": "the proton's relay", "here": "H₂O"}, {"series": "A molecule breaks one of a surface atom's bonds (the etchant: HF; the proton's relay: H₂O; the surface: Si(100)-(2×1), with one H on each dimer atom; the site: 1; the atom's end groups: F; the atom's bonds to the solid: 3; the dopant: As; the kind of bond: one to the solid)", "what_changes": "the bond", "here": "to *SiH (a dimer bond)"}, {"series": "A molecule breaks one of a surface atom's bonds (the etchant: HF; the proton's relay: H₂O; the surface: Si(100)-(2×1), with one H on each dimer atom; the site: 1; the bond: to *SiH (a dimer bond); the atom's end groups: F; the atom's bonds to the solid: 3)", "what_changes": "the dopant", "here": "As"}], "method": {"slab": "The slab was cut from the bulk crystal, with 7 atomic layers and an H-capped back. The lowest 2 layers and their H are held. For this record DFT relaxed all but the 32 held atoms of the slab's 80 (Si₅₅AsH₂₃F), in a periodic cell of 10.87 by 10.87 Å at 90° (1.18 nm²) that is 25 Å high. The cell's sides and the held atoms' places were set beforehand, with our DFT code, another plane-wave PAW code.", "dft": "Plane-wave PAW DFT in VASP 6.6.1, with a cutoff of 500 eV, a 2×2 mesh of k-points shifted from Γ by 0.5 and 0.5 of a step, Gaussian smearing of 0.01 eV and a dipole correction. Each gas is one molecule in a box, at the same cutoff. The PAW datasets are VASP's As_GW, F_GW_new, H_GW, O_GW_new and Si, whose projectors are applied in real space on slabs. Structures were converged on r²SCAN+rVV10's own forces, to 0.03 eV/Å unless a doubt says otherwise, by our optimiser, in which a learned potential only chooses the next point. Each energy is then a single point from a fresh start, with its total moment held at a whole number. Where a closed shell on a slab had orbitals that polarise easily, or a narrow gap, a start with opposed moments was tried too, and a triplet if that won, if the gap was narrow or, in r²SCAN+rVV10, if one atom had filled and empty levels close together. A molecule with a small gap was tried at other total moments. Other methods began from r²SCAN+rVV10's moments, and on a slab kept an open shell's total. The lowest state is given, and that search can miss a lower one. The values in HSE06-D3(BJ), rev-vdW-DF2 and RPBE are such single points on r²SCAN+rVV10's structures, and not those methods' own minima or saddles. RPBE has no dispersion term, so can put a state that dispersion binds, as it does a large adsorbed molecule, far too high. Short launches in RPBE start each run, seed its spins, and print the charges of r²SCAN+rVV10's orbitals, which they then hold still. Their energies and forces, of which VASP can warn, aren't used. HSE06's exact exchange is on VASP's coarser grid (PRECFOCK = Fast), which by an estimate puts about 1% of such cases off by 0.02 to 0.05 eV, or over 10% of a small value.", "search": "Paths were searched with the potential PET-MAD (PET-MAD-S 1.6, learned from r²SCAN without spin), with D3(BJ) added. From 1 choice of reacting atoms it relaxed 179 poses with the bonds half made, tried to climb from 28 of them to saddles, and drove the bonds from 16 other starts, and found 16 paths, repeats included. 8 of the lowest paths were then tried in DFT. The record gives one that runs downhill from the gas if there is one, and otherwise the lowest, preferring those without side reactions. Each saddle has a negative curvature in DFT, and was followed down on both sides. A lower path, or another reaction altogether, may exist. Any barrier between the gas and the path's start wasn't searched for in DFT. Beside those counts, a second search from 40 new starts, with another learned potential, offered DFT two further paths. The lowest product was also sought by a second search, from new starts. DFT also relaxed an adsorbed form that an earlier search had met on this surface, for this step or another. That gave the adsorbed complex.", "zero_point_terms": "They are harmonic, from the vibrations of 13 atoms at and around the reacting bonds, with all the others held. DFT's are from central differences of 0.03 Å, which soften the turning of an X–H, so that a free H₂'s or HF's reads up to about 200i cm⁻¹. "}, "known_errors": ["Where 17 saddles from the same search were set against experiments, mostly for small molecules on silicon and metals, r²SCAN+rVV10's energy from the gas was off by 0.38 eV on average (70% of their mean size), and too low in 16. Against seven measured activation energies of eliminations from silanes, halodisilanes and germanes in the gas, r²SCAN+rVV10 with zero-point terms was off by 0.18 eV on average (8%), and missed our mark on the changes between like reactions (0.28 eV off, or about 100% of their mean size). On those molecules ωB97M-V (7%) and CCSD(T) (5%) met our marks. The highest step of one atom's removal didn't predict the measured activation energies of eight whole etches of Si and SiO₂, and missed our mark. Three of those, all by halogens or their atoms, had a stage for which no path to a stable product was found, and the other five were off by 0.8 eV on average (about 80%). These checks, and any counts of repeated searches, are from calculations in our DFT code, another code. The quickest 26 of 28 steps that were searched afresh in both codes had the same sort of outcome, though in one a search found only a part of the path. Their r²SCAN+rVV10 barriers and other energies differed by a mean 0.018 eV (under 2%), and by at most 0.05 eV but for two reaction energies (0.13 and 0.28 eV), whose searches probably found different products. The other 2 weren't compared.", "In a random 44 steps with a whole barrier, a harder search from another seed moved that by a mean 0.04 eV (3%), and lowered no highest saddle by over 0.05 eV, but in two it found only a barrier 0.3 or 0.5 eV (5 or 48%) higher. Of eight with a partial or stray path, it lowered one by 1.05 eV (75% of those barriers' mean). Of 11 with no barrier, it gave a saddle in one. ", "Energies are electronic ones, extrapolated to no smearing, with no zero-point, thermal or entropy terms and no spin–orbit coupling. They hold for this slab and coverage, and the slab's size wasn't varied for this case.", "One dopant atom in so small a slab is very heavy doping (about 2% of its Si atoms), with no depletion layer. Where its carrier leaves the band for the reacting site, the k-mesh is coarse: in our DFT code a finer one lowered two such barriers on B-doped Si by 0.09 eV (6%). "], "doubts": ["This is the flat monohydride, whereas a wafer that was last cleaned in HF is rougher and richer in H.", "Some of these results are doubtful; see the notes after them."], "reacting_bonds": {"mechanism_searched": "The reacting Si atom gains F, and the Si atom from which it parts gains H. The proton goes by way of H₂O, which takes it and gives up one of its own.", "site_and_mechanism": "by a relay", "bonds_to_form": ["Si49–F81", "O83–H82", "Si52–H84"], "bonds_to_break": ["F81–H82", "O83–H84", "Si49–Si52"]}, "outcome": "One saddle was found on the path.", "values": [{"quantity": "barrier, for a part of the step", "definition": "The energy of the saddle less that of the adsorbed complex. The path itself starts 0.25 eV above the latter, and no barrier between those two was calculated.", "eV": {"r²SCAN+rVV10": 1.14, "HSE06-D3(BJ)": 1.23, "rev-vdW-DF2": 1.18, "RPBE": 1.46}, "agreement": "The slab's 3 methods with dispersion span 0.09 eV, or 8% of r²SCAN+rVV10's value.", "zero_point_term_to_add_eV": {"r²SCAN+rVV10": -0.04}}, {"quantity": "saddle's energy from the gas, for a part of the step", "definition": "The energy of the saddle less that of the reactants apart. It's negative where the saddle lies below the gas's level.", "eV": {"r²SCAN+rVV10": 0.18, "HSE06-D3(BJ)": 0.38, "rev-vdW-DF2": 0.3, "RPBE": 1.16}, "agreement": "The slab's 3 methods with dispersion agree on the sign, and span 0.20 eV, or 111% of r²SCAN+rVV10's value. RPBE, without dispersion, has the same sign as r²SCAN+rVV10.", "zero_point_term_to_add_eV": {"r²SCAN+rVV10": 0.12}}, {"quantity": "reverse barrier, for a part of the step", "definition": "The energy of the saddle less that of the path's end.", "eV": {"r²SCAN+rVV10": 1.87, "HSE06-D3(BJ)": 1.82, "rev-vdW-DF2": 1.79, "RPBE": 1.97}, "agreement": "The slab's 3 methods with dispersion span 0.08 eV, or 4% of r²SCAN+rVV10's value.", "zero_point_term_to_add_eV": {"r²SCAN+rVV10": 0.04}}, {"quantity": "adsorption energy", "definition": "The energy of the adsorbed complex less that of the reactants apart. It's negative where the gas binds, before it reacts. Only places near the reacting sites were searched.", "eV": {"r²SCAN+rVV10": -0.95, "HSE06-D3(BJ)": -0.85, "rev-vdW-DF2": -0.88, "RPBE": -0.3}, "agreement": "The slab's 3 methods with dispersion agree on the sign, and span 0.10 eV, or 11% of r²SCAN+rVV10's value. RPBE, without dispersion, has the same sign as r²SCAN+rVV10.", "zero_point_term_to_add_eV": {"r²SCAN+rVV10": 0.16}}, {"quantity": "reaction energy", "definition": "The energy of the products apart less that of the reactants apart. It's negative where the step releases energy. The surface after was relaxed from this path's end, and may not be in its lowest form.", "eV": {"r²SCAN+rVV10": -1.46, "HSE06-D3(BJ)": -1.24, "rev-vdW-DF2": -1.29, "RPBE": -0.86}, "agreement": "The slab's 3 methods with dispersion agree on the sign, and span 0.22 eV, or 15% of r²SCAN+rVV10's value. RPBE, without dispersion, has the same sign as r²SCAN+rVV10.", "zero_point_term_to_add_eV": {"r²SCAN+rVV10": 0.04}}, {"quantity": "reaction energy before anything leaves", "definition": "The energy of the path's end less that of the reactants apart.", "eV": {"r²SCAN+rVV10": -1.69, "HSE06-D3(BJ)": -1.44, "rev-vdW-DF2": -1.49, "RPBE": -0.81}, "agreement": "The slab's 3 methods with dispersion agree on the sign, and span 0.25 eV, or 15% of r²SCAN+rVV10's value. RPBE, without dispersion, has the same sign as r²SCAN+rVV10.", "zero_point_term_to_add_eV": {"r²SCAN+rVV10": 0.08}}, {"quantity": "desorption energy of what leaves", "definition": "The energy of the products apart less that of the path's end. It includes the surface's relaxation afterwards, and no barrier to it was searched for.", "eV": {"r²SCAN+rVV10": 0.23, "HSE06-D3(BJ)": 0.2, "rev-vdW-DF2": 0.2, "RPBE": -0.04}, "agreement": "The slab's 3 methods with dispersion agree on the sign, and span 0.03 eV, or 13% of r²SCAN+rVV10's value. RPBE, without dispersion, has the opposite sign to r²SCAN+rVV10.", "zero_point_term_to_add_eV": {"r²SCAN+rVV10": -0.04}}], "notes": ["Where two minima follow each other on the path, the saddle between them wasn't located. They can differ in conformation or in bonding.", "A separate search over sites and conformers found no product of this equation alone that lies more than 0.05 eV below this path's.", "No rate is given, since the barrier or the vibrations that were calculated don't support one.", "HSE06-D3(BJ)'s values, and any that build on them, are less sure for the surface before the step, the saddle, the path's end, the adsorbed complex and the surface after the step, where r²SCAN+rVV10's gap is under 0.3 eV, since exact exchange on so few k-points can open a false gap."], "states": {"about": "All of these are r²SCAN+rVV10's, unless a key names another method. An atom's number is its place in the cell, and a bonded neighbour is any atom within about 1.3 times the sum of the covalent radii, which at a saddle can be a mere contact. Energies count from the surface before the step, with any arriving gas far away. An imaginary wavenumber is from DFT's curvature along a direction that the optimiser's model gave, so its size is roughly a lower limit. Stiff vibrations are the harmonic ones above 1300 cm⁻¹, of the atoms around the reacting bonds alone. An atom's moment is that within its Voronoi cell. A slab's gap and edges are those of the whole thin slab at its k-points, surface states and underside included, so they aren't the material's own. Those points omit Γ, so they can overstate even the slab's gap, and serve only to compare states. Where a molecule has no bound empty level, its LUMO is a state of its box. The dipole is the whole cell's, and is positive where its positive end is on top. Bader's charges are left out where their basins were doubtful, and on a slab with covalent bonds between like atoms, where their signs can mislead. Hirshfeld's are on another scale, and are usually several times smaller. ", "in_order": [{"state": "the surface before the step", "is": "a minimum", "lengths_Å": {"Si49–Si52": 2.4}, "stiff_vibrations_per_cm": [2157], "bonded_neighbours_Å": {"Si49": "F80 1.62, Si48 2.34, Si41 2.35, Si52 2.40", "Si52": "H75 1.49, Si43 2.34, Si44 2.35, Si49 2.40"}, "hirshfeld_charges_e": {"Si49": 0.17, "Si52": 0.06}, "moments_muB": {"cell": 1.0}, "gap_eV": {"r²SCAN+rVV10": 0.0, "HSE06-D3(BJ)": 0.0}, "dipole_e_Å": -0.07}, {"state": "the first arriving gas", "is": "a molecule of HF", "lengths_Å": {"F81–H82": 0.92}, "stiff_vibrations_per_cm": [4055], "bonded_neighbours_Å": {"F81": "H82 0.92", "H82": "F81 0.92"}, "hirshfeld_charges_e": {"F81": -0.22, "H82": 0.22}, "homo_lumo_gap_eV": {"r²SCAN+rVV10": 9.72, "HSE06-D3(BJ)": 10.73}}, {"state": "the second arriving gas", "is": "a molecule of H₂O", "lengths_Å": {"O83–H84": 0.96}, "stiff_vibrations_per_cm": [1629, 3778, 3882], "bonded_neighbours_Å": {"O83": "H84 0.96, H85 0.96", "H84": "O83 0.96"}, "hirshfeld_charges_e": {"O83": -0.31, "H84": 0.15}, "homo_lumo_gap_eV": {"r²SCAN+rVV10": 7.19, "HSE06-D3(BJ)": 7.95}}, {"state": "the adsorbed complex", "is": "a minimum off the path, the lowest that was found with the gas whole, which may lie at another site", "energy_eV": -0.95, "lengths_Å": {"O83–H82": 1.52, "F81–H82": 0.98, "O83–H84": 0.96, "H85–F80": 1.88, "F81–Si41": 2.9}, "stiff_vibrations_per_cm": [1629, 2152, 2938, 3688, 3808], "bonded_neighbours_Å": {"Si41": "Si49 2.35, Si50 2.35, Si34 2.38, As37 2.42", "F80": "Si49 1.64", "F81": "H82 0.98", "H82": "F81 0.98", "O83": "H84 0.96, H85 0.97", "H84": "O83 0.96", "H85": "O83 0.97"}, "hirshfeld_charges_e": {"Si41": 0.04, "F80": -0.18, "F81": -0.2, "H82": 0.12, "O83": -0.21, "H84": 0.17, "H85": 0.15}, "moments_muB": {"cell": 1.0}, "gap_eV": {"r²SCAN+rVV10": 0.0, "HSE06-D3(BJ)": 0.0}, "dipole_e_Å": 0.17}, {"state": "the path's start", "is": "a minimum", "energy_eV": -0.71, "lengths_Å": {"Si49–F81": 3.27, "O83–H82": 1.61, "Si52–H84": 3.64, "F81–H82": 0.96, "O83–H84": 0.96, "Si49–Si52": 2.4}}, {"state": "intermediate 1", "is": "a minimum", "energy_eV": -0.01, "lengths_Å": {"Si49–F81": 1.73, "O83–H82": 1.04, "Si52–H84": 2.42, "F81–H82": 1.41, "O83–H84": 1.02, "Si49–Si52": 2.67}}, {"state": "the saddle", "is": "a saddle", "energy_eV": 0.18, "lengths_Å": {"Si49–F81": 1.67, "O83–H82": 1.01, "Si52–H84": 2.08, "F81–H82": 1.53, "O83–H84": 1.05, "Si49–Si52": 3.26}, "angles_deg": {"H82–F81–Si49": 127, "Si52–Si49–F81": 78, "F81–H82–O83": 155, "H84–O83–H82": 98, "O83–H84–Si52": 154, "Si49–Si52–H84": 78}, "imaginary_wavenumber_per_cm": 394, "stiff_vibrations_per_cm": [1569, 1604, 1936, 2272, 3013, 3416], "bonded_neighbours_Å": {"Si49": "F80 1.64, F81 1.67, Si48 2.33, Si41 2.33", "Si52": "H75 1.54, Si43 2.32, Si44 2.32", "F81": "Si49 1.67", "H82": "O83 1.01", "O83": "H85 0.99, H82 1.01, H84 1.05", "H84": "O83 1.05"}, "hirshfeld_charges_e": {"Si49": 0.26, "Si52": -0.07, "F81": -0.16, "H82": 0.16, "O83": -0.08, "H84": 0.12}, "moments_muB": {"cell": 1.0}, "gap_eV": {"r²SCAN+rVV10": 0.0, "HSE06-D3(BJ)": 0.0}, "dipole_e_Å": 0.38}, {"state": "the path's end", "is": "a minimum", "energy_eV": -1.69, "lengths_Å": {"Si49–F81": 1.61, "O83–H82": 0.96, "Si52–H84": 1.48, "F81–H82": 1.95, "O83–H84": 2.72, "Si49–Si52": 4.15}, "stiff_vibrations_per_cm": [1629, 2163, 2260, 3753, 3855], "bonded_neighbours_Å": {"Si49": "F80 1.61, F81 1.61, Si48 2.32, Si41 2.34", "Si52": "H84 1.48, H75 1.49, Si43 2.34, Si44 2.35", "F81": "Si49 1.61", "H82": "O83 0.96", "O83": "H85 0.96, H82 0.96", "H84": "Si52 1.48"}, "hirshfeld_charges_e": {"Si49": 0.31, "Si52": 0.12, "F81": -0.16, "H82": 0.12, "O83": -0.28, "H84": -0.07}, "moments_muB": {"cell": 1.0}, "gap_eV": {"r²SCAN+rVV10": 0.0, "HSE06-D3(BJ)": 0.06}, "dipole_e_Å": 0.06}, {"state": "the surface after the step", "is": "a minimum", "lengths_Å": {"Si49–F81": 1.6, "Si52–H84": 1.48, "Si49–Si52": 4.14}, "stiff_vibrations_per_cm": [2161, 2241], "bonded_neighbours_Å": {"Si49": "F81 1.60, F80 1.61, Si48 2.33, Si41 2.34", "Si52": "H84 1.48, H75 1.49, Si43 2.34, Si44 2.35", "F81": "Si49 1.60", "H84": "Si52 1.48"}, "hirshfeld_charges_e": {"Si49": 0.32, "Si52": 0.12, "F81": -0.18, "H84": -0.07}, "moments_muB": {"cell": 1.0}, "gap_eV": {"r²SCAN+rVV10": 0.0, "HSE06-D3(BJ)": 0.06}, "dipole_e_Å": -0.06}, {"state": "the leaving gas", "is": "a molecule of H₂O", "lengths_Å": {"O83–H82": 0.96}, "stiff_vibrations_per_cm": [1636, 3783, 3887], "bonded_neighbours_Å": {"H82": "O83 0.96", "O83": "H85 0.96, H82 0.96"}, "hirshfeld_charges_e": {"H82": 0.15, "O83": -0.31}, "homo_lumo_gap_eV": {"r²SCAN+rVV10": 7.19, "HSE06-D3(BJ)": 7.95}}]}, "structures": {"about": "Positions in Å of the reacting groups and the atoms that hold them, with the vacuum along +z. The minima and saddles are r²SCAN+rVV10's. The slab is periodic in its plane, so two bonded atoms may be printed a cell apart.", "the path's start": "Si41 4.13 6.74 13.75; Si43 3.99 1.42 13.69; Si44 6.75 4.12 13.75; Si48 1.43 4.00 13.69; Si49 3.21 4.90 14.90; Si52 4.91 3.20 14.90; H75 5.28 2.75 16.28; F80 2.73 5.34 16.37; F81 5.51 5.30 17.19; H82 6.15 4.68 17.55; O83 7.26 3.64 18.08; H84 7.07 2.74 17.79; H85 8.10 3.87 17.65", "the saddle": "Si41 4.15 6.78 13.68; Si43 4.03 1.40 13.72; Si44 6.73 4.07 13.69; Si48 1.41 3.97 13.73; Si49 2.70 5.47 14.96; Si52 4.99 3.14 14.92; H75 5.83 2.49 16.02; F80 1.56 6.60 15.29; F81 3.10 5.32 16.58; H82 4.50 5.28 17.19; O83 5.40 4.87 17.41; H84 5.35 4.05 16.75; H85 6.12 5.44 17.05", "the path's end": "Si41 4.14 6.81 13.72; Si43 4.02 1.39 13.71; Si44 6.81 4.10 13.75; Si48 1.35 3.99 13.68; Si49 2.61 5.50 14.92; Si52 5.56 2.57 15.02; H75 6.60 1.58 15.43; F80 1.61 6.56 15.59; F81 3.25 4.79 16.22; H82 4.79 5.16 17.36; O83 5.70 5.38 17.60; H84 4.98 3.13 16.26; H85 5.62 6.08 18.26"}, "notes_on_the_results": {"doubts": ["F81–H82 parted between the path's start and intermediate 1, where no saddle was located, so the saddles given are those of other parts of the step.", "Intermediate 1 lies 0.70 eV above the path's start. No path up to it was converged, so a higher saddle may lie there.", "In the surface before the step, the path's start, intermediate 1, the saddle, the path's end, the adsorbed complex and the surface after the step the slab has no gap over its k-points, as where a carrier spreads through it, so its total moment is only the one that was imposed. "]}, "run_times": ["r²SCAN+rVV10 relaxation in VASP, with the learned potential PET-MAD choosing the steps (80 atoms): 755 s on 16 vCPUs (AMD EPYC).", "r²SCAN+rVV10 single point in VASP, after a rough start in RPBE, 15 runs (80 to 85 atoms): 384 to 589 s each on 32 vCPUs (AMD EPYC, Intel Xeon).", "search for the step's paths with the learned potential PET-MAD and D3(BJ) (85 atoms): 2,842 s on 16 vCPUs (AMD EPYC).", "starts for a second search with the learned potential PET-MAD and D3(BJ) (85 atoms): 247 s on 8 vCPUs (AMD EPYC).", "searches for saddles and their ends with a learned potential, and not DFT (85 atoms): 120 s on one shared H100.", "single points on a second search's paths with the learned potential PET-MAD and D3(BJ) (85 atoms): 198 s on 4 vCPUs (AMD EPYC).", "r²SCAN+rVV10 relaxation in VASP, with the learned potential PET-MAD choosing the steps, 10 runs (80 to 85 atoms): 438 to 800 s each on 32 vCPUs (AMD EPYC, Intel Xeon).", "r²SCAN+rVV10 relaxation of a molecule in VASP, with the learned potential PET-MAD choosing the steps, 3 runs (2 to 3 atoms): 79 to 112 s each on 8 vCPUs (AMD EPYC).", "r²SCAN+rVV10 single point of a molecule in VASP, after a rough start in RPBE, 3 runs (2 to 3 atoms): 91 to 97 s each on 8 vCPUs (AMD EPYC).", "r²SCAN+rVV10 search for saddles and their ends in VASP, with the learned potential PET-MAD choosing the steps (85 atoms): 14,716 s on 32 vCPUs (AMD EPYC).", "search for the lowest product with the learned potential PET-MAD and D3(BJ), 2 runs (82 to 85 atoms): 251 to 304 s each on 16 vCPUs (AMD EPYC).", "first guesses at the step's saddles with the learned potential PET-MAD and D3(BJ) (82 atoms): 346 s on 16 vCPUs (AMD EPYC).", "relaxations with a learned potential, and not DFT (82 atoms): 16 s on one shared H100.", "checks of the proposed structures with the learned potential PET-MAD and D3(BJ) (82 atoms): 17 s on 8 vCPUs (AMD EPYC).", "rev-vdW-DF2 single point of a molecule in VASP, after a rough start in RPBE, 3 runs (2 to 3 atoms): 34 to 42 s each on 8 vCPUs (AMD EPYC, Intel Xeon).", "RPBE single point of a molecule in VASP, after a rough start in RPBE, 3 runs (2 to 3 atoms): 19 to 25 s each on 8 vCPUs (AMD EPYC, Intel Xeon).", "HSE06-D3(BJ) single point of a molecule in VASP, after a rough start in RPBE, 3 runs (2 to 3 atoms): 17 to 30 s each on 8 vCPUs (AMD EPYC, Intel Xeon).", "rev-vdW-DF2 single point in VASP, after a rough start in RPBE, 2 runs (80 to 82 atoms): 504 to 515 s each on 16 vCPUs (AMD EPYC, Intel Xeon).", "RPBE single point in VASP, after a rough start in RPBE, 2 runs (80 to 82 atoms): 330 to 517 s each on 16 vCPUs (AMD EPYC, Intel Xeon).", "HSE06-D3(BJ) single point in VASP, after a rough start in RPBE, 5 runs (80 to 85 atoms): 1,037 to 1,458 s each on 32 vCPUs (AMD EPYC).", "rev-vdW-DF2 single point in VASP, after a rough start in RPBE, 3 runs (85 atoms): 199 to 224 s each on 32 vCPUs (Intel Xeon).", "RPBE single point in VASP, after a rough start in RPBE, 3 runs (85 atoms): 149 to 234 s each on 32 vCPUs (AMD EPYC, Intel Xeon).", "r²SCAN+rVV10 force constants by finite differences in VASP, 5 runs (80 to 85 atoms): 5,427 to 11,702 s each on 32 vCPUs (AMD EPYC, Intel Xeon).", "r²SCAN+rVV10 force constants by finite differences in VASP, 3 runs (2 to 3 atoms): 263 to 509 s each on 8 vCPUs (AMD EPYC, Intel Xeon)."]}